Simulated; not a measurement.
{"formula": "RbNa2MnBr6", "space_group": "P1", "property": "Bader charges", "method": {"name": "r²SCAN+U+rVV10 (U = 1.7 eV on Mn), with Bader's analysis of the density", "program": "our DFT code", "known_error": "In our tests on over 100 crystals, our DFT code's and VASP's mean charges of an element differed by 0.01 e in the median, and by about 0.3 e at most, in perchlorates, where our DFT code's match a calculation with all the electrons."}, "notes": ["Sites are numbered by element in the order of the structure's list, and are given only where an element's atoms differ by 0.05 e or more.", "A Bader charge is not an oxidation state: in a salt it's usually smaller, and in an alloy it also counts how the atoms share the space.", "Our own script averages the atoms' charges, and gives any maximum of the density on a bond between two like atoms of a non-metal or metalloid to those atoms.", "The remaining notes are on the crystal's structure and ground state.", "In our tests on five chlorides and bromides, the gap in r²SCAN with a U was up to 1.5 eV too narrow.", "r²SCAN+U+rVV10 can choose the wrong magnetic order, or give one to a crystal that really has none."], "caution": "The crystal's structure or ground state is in some doubt; see the notes after the results.", "values": {"mean_charges_e": {"Rb": 0.85, "Na": 0.87, "Mn": 1.4, "Br": -0.67}, "charges_of_unlike_sites_e": {"Br1": -0.7, "Br2": -0.59, "Br3": -0.65, "Br4": -0.82, "Br5": -0.66, "Br6": -0.58}, "mean_basin_volumes_Å3": {"Rb": 29.3, "Na": 9.9, "Mn": 12.4, "Br": 40.7}}, "structure": {"cell": {"a": 6.995, "b": 7.196, "c": 7.202, "alpha": 68.04, "beta": 68.03, "gamma": 74.34}, "sites": [["Rb", "1a", 0, 0, 0], ["Na", "1a", 0.2596, 0.1997, 0.3168], ["Na", "1a", 0.6445, 0.6721, 0.9161], ["Mn", "1a", 0.1907, 0.6141, 0.6024], ["Br", "1a", 0.0449, 0.5047, 1.0054], ["Br", "1a", 0.4216, 0.8146, 0.6077], ["Br", "1a", 0.4881, 0.4426, 0.3699], ["Br", "1a", 0.5001, 0.0533, 0.9818], ["Br", "1a", 0.9414, 0.9381, 0.5112], ["Br", "1a", 0.9458, 0.4293, 0.5948]], "relaxed_in": "r²SCAN+U+rVV10 (U = 1.7 eV on Mn)", "starting_structure": "a calculated one from the Alexandria database"}, "ground_state": {"method": "r²SCAN+U+rVV10", "program": "our DFT code", "energy_above_hull_meV_per_atom": 99, "magnetic_order": "ferromagnetic"}, "notes_on_the_results": {"notes": ["The remaining notes are on the crystal's structure and ground state.", "The crystal's relaxation moved far from the starting structure."]}, "run_times": {"this_property": ["Our DFT code, r²SCAN+U+rVV10 single point with Bader charges (10 atoms, 192 k-points, spin-polarised): 2.1 min on 16 vCPUs (Intel Xeon)."]}}